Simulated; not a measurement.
{"title": "Zn dissolved in HfN", "series": ["Guests in HfN, between the sites", "Guests in HfN, on the Hf site", "Guests in HfN, on the N site", "Zn in conducting nitrides, between the sites", "Zn in conducting nitrides, on a metal's site", "Zn in conducting nitrides, on a non-metal's site"], "method": "Plane-wave PAW DFT in our DFT code, in a neutral periodic cell of the ideal crystal, of fixed size, at 0 K, with no zero-point energy or spin–orbit coupling. The learned potential PET-OMat-S 1.0 proposed starting structures, and gives none of the values. r²SCAN relaxed them with quicker settings: a 2×2×2 k-mesh, a smearing of 0.2 eV, coarser grids, larger cores for a host's late metals, and plane waves that fade out around 390 eV. r²SCAN's energies are single points at those structures, on a 6×6×6 mesh (interpolated from a coarser one) with that cutoff at 510 eV and a search for lower electronic and magnetic states, and are extrapolated from a smearing of 0.1 eV to none. PBEsol, RPBE and optB86b-vdW gave single points on the coarse mesh, with spin only where r²SCAN has moments and with those structures stretched to each one's own lattice, and take r²SCAN's correction for the mesh.", "definitions": "A solution energy is that of putting one guest atom in the crystal, and is positive where that costs energy. The guest comes from hexagonal close-packed Zn. A removed host atom goes to a reservoir at either of two limits. Each is where the host meets that pure element (hexagonal close-packed Hf; N₂ gas) or, if that comes first, where the other element's vacancies cost nothing. Each method has its own limits, which are named as in r²SCAN. These are outer bounds, which ignore antisites, the host's other compounds and any that the guest would form. A relaxation volume is by how much the defect would swell a free crystal, from the cell's pressure. The strain energy is roughly what that swelling would take off the solution energy, and hasn't been taken off. A route's highest saddle includes the making of any vacancy, and so is its activation energy in equilibrium, along its easiest direction. Routes and sites that aren't listed aren't compared, and may be lower.", "known_errors": "These solution energies haven't been checked against measurements. Interstitials' barriers in compounds haven't been checked against measurements. In compounds, activation energies were on average 51% off the measured ones, and 9 of 10 were too high. That misses our mark for the values. In tests, a final mesh 1.6 times as dense moved 9 solution energies by 0.03 eV on average (0.9% of their size, and 0.06 eV at most). Cells of twice the size moved 15 solution energies by 0.05 eV on average (1.4% of their size, and 0.19 eV at most). VASP in our DFT code's place moved 9 solution energies by 0.01 eV on average (0.3% of their size, and 0.03 eV at most).", "host": {"name": "HfN", "structure": "rock salt", "space_group": "Fm-3m (225)", "r²SCAN lattice constants, Å": [4.526, 4.526, 4.526], "r²SCAN bulk modulus, GPa": 282, "supercell": "128 sites, at least 12.8 Å from their images", "formation energy, eV per atom": {"r²SCAN": -1.88, "PBEsol": -1.88, "RPBE": -1.46, "optB86b-vdW": -1.88}, "r²SCAN mean Bader charges, e": {"Hf": 2.02, "N": -2.02}, "r²SCAN chemical potentials, in eV from the pure elements'": {"Hf-rich (where N vacancies cost nothing)": {"Hf": -0.43, "N": -3.33}, "N-rich (where Hf vacancies cost nothing)": {"Hf": -1.31, "N": -2.44}}}, "sites": {"on the Hf site": {"solution energy, eV": {"against pure Hf": {"r²SCAN": 3.16, "PBEsol": 3.59, "RPBE": 3.11, "optB86b-vdW": 3.44}, "Hf-rich (where N vacancies cost nothing)": {"r²SCAN": 2.74, "PBEsol": 3.24, "RPBE": 2.74, "optB86b-vdW": 3.13}, "N-rich (where Hf vacancies cost nothing)": {"r²SCAN": 1.85, "PBEsol": 1.35, "RPBE": 1.97, "optB86b-vdW": 1.47}}, "agreement": "r²SCAN, PBEsol, RPBE and optB86b-vdW put its value against pure Hf from 3.11 to 3.59 eV, a spread of 15% of r²SCAN's value.", "in r²SCAN": {"guest's nearest atoms' distances, Å": {"N": [2.25, 2.25, 2.25, 2.25, 2.25, 2.25]}, "guest's Bader charge, e": 1.18, "guest's Bader volume, Å³": 9.0, "guest's moment, μB": 0.0, "relaxation volume, Å³": -1.8, "those distances in the perfect crystal, Å": {"N": [2.26, 2.26, 2.26, 2.26, 2.26, 2.26]}, "guest's distance from the site, Å": 0.0, "largest move of a host atom, Å": 0.04, "strain energy of the fixed cell, eV": 0.0, "atoms around the guest (x y z from it, Å)": "N 0.00 0.00 -2.25; N 0.00 -2.25 0.00; N 2.25 0.00 0.00; N 0.00 2.25 0.00; N -2.25 0.00 0.00; N 0.00 0.00 2.25; Hf 2.25 0.00 -2.25; Hf 0.00 2.25 -2.25; Hf 0.00 -2.25 2.25; Hf 2.25 -2.25 0.00; Hf -2.25 2.25 0.00; Hf -2.25 0.00 2.25; Hf 2.25 2.25 0.00; Hf 0.00 -2.25 -2.25; Hf -2.25 -2.25 0.00; Hf -2.25 0.00 -2.25; Hf 2.25 0.00 2.25; Hf 0.00 2.25 2.25"}}, "on the N site": {"solution energy, eV": {"against pure N": {"r²SCAN": 6.85, "PBEsol": 6.93, "RPBE": 6.12, "optB86b-vdW": 6.88}, "Hf-rich (where N vacancies cost nothing)": {"r²SCAN": 3.52, "PBEsol": 3.52, "RPBE": 3.58, "optB86b-vdW": 3.44}, "N-rich (where Hf vacancies cost nothing)": {"r²SCAN": 4.41, "PBEsol": 5.42, "RPBE": 4.35, "optB86b-vdW": 5.1}}, "agreement": "r²SCAN, PBEsol, RPBE and optB86b-vdW put its value against pure N from 6.12 to 6.93 eV, a spread of 12% of r²SCAN's value.", "in r²SCAN": {"guest's nearest atoms' distances, Å": {"Hf": [2.4, 2.4, 2.4, 2.4, 2.4, 2.4]}, "guest's Bader charge, e": -1.8, "guest's Bader volume, Å³": 17.2, "guest's moment, μB": 0.0, "relaxation volume, Å³": 12.9, "those distances in the perfect crystal, Å": {"Hf": [2.26, 2.26, 2.26, 2.26, 2.26, 2.26]}, "guest's distance from the site, Å": 0.0, "largest move of a host atom, Å": 0.14, "strain energy of the fixed cell, eV": 0.1, "atoms around the guest (x y z from it, Å)": "Hf 0.00 -2.40 0.00; Hf -2.40 0.00 0.00; Hf 2.40 0.00 0.00; Hf 0.00 2.40 0.00; Hf 0.00 0.00 2.40; Hf 0.00 0.00 -2.40; N 2.30 2.30 0.00; N -2.30 0.00 -2.30; N 0.00 -2.30 -2.30; N 0.00 2.30 2.30; N 2.30 0.00 2.30; N -2.30 -2.30 0.00; N 0.00 -2.30 2.30; N -2.30 2.30 0.00; N 2.30 0.00 -2.30; N -2.30 0.00 2.30; N 0.00 2.30 -2.30; N 2.30 -2.30 0.00"}}, "added, as an interstitial": {"solution energy, eV": {"r²SCAN": 8.17, "PBEsol": 8.44, "RPBE": 7.92, "optB86b-vdW": 8.27}, "agreement": "r²SCAN, PBEsol, RPBE and optB86b-vdW put it from 7.92 to 8.44 eV, a spread of 6% of r²SCAN's value.", "in r²SCAN": {"form": "The guest is on a site of N, 0.09 Å from its centre. An atom of N lies off the sites, 1.85 Å from the guest.", "guest's nearest atoms' distances, Å": {"N": [1.85], "Hf": [2.39, 2.39, 2.39]}, "guest's Bader charge, e": -1.11, "guest's Bader volume, Å³": 15.0, "guest's moment, μB": 0.0, "relaxation volume, Å³": 22.8, "atoms around the guest (x y z from it, Å)": "N 1.07 -1.07 1.07; Hf 0.05 2.39 0.05; Hf -2.39 -0.05 0.05; Hf 0.05 -0.05 -2.39; Hf 2.48 -0.01 0.02; Hf 0.02 -0.01 2.48; Hf 0.02 -2.48 0.02; N -2.24 2.24 0.05; N 0.05 2.24 -2.24; N -2.24 -0.05 -2.24; N -2.24 -2.36 0.06; N 0.06 -2.36 -2.24; N -2.24 -0.05 2.36; N 0.05 2.24 2.36; N 2.36 2.24 0.05; N 2.36 -0.05 -2.24", "strain energy of the fixed cell, eV": 0.31}}}, "compared": {"Hf-rich (where N vacancies cost nothing)": {"lowest of these sites": {"r²SCAN": "Hf site", "PBEsol": "Hf site", "RPBE": "Hf site", "optB86b-vdW": "Hf site"}, "each route's highest saddle over the guest on its lowest site, eV": {"as an interstitial": {"r²SCAN": 8.31, "PBEsol": 7.73, "RPBE": 7.93, "optB86b-vdW": 7.75}, "by Hf vacancies": {"r²SCAN": 4.64, "PBEsol": 5.7, "RPBE": 4.18, "optB86b-vdW": 5.39}, "by N vacancies": {"r²SCAN": 4.03, "PBEsol": 3.55, "RPBE": 3.88, "optB86b-vdW": 3.52}}, "lowest of these routes": {"r²SCAN": "by N vacancies", "PBEsol": "by N vacancies", "RPBE": "by N vacancies", "optB86b-vdW": "by N vacancies"}}, "N-rich (where Hf vacancies cost nothing)": {"lowest of these sites": {"r²SCAN": "Hf site", "PBEsol": "Hf site", "RPBE": "Hf site", "optB86b-vdW": "Hf site"}, "each route's highest saddle over the guest on its lowest site, or in a pair with a vacancy where that lies lower, eV": {"as an interstitial": {"r²SCAN": 9.3, "PBEsol": 9.74, "RPBE": 8.79, "optB86b-vdW": 9.52}, "by Hf vacancies": {"r²SCAN": 3.86, "PBEsol": 3.92, "RPBE": 3.52, "optB86b-vdW": 3.84}, "by N vacancies": {"r²SCAN": 6.79, "PBEsol": 9.35, "RPBE": 6.28, "optB86b-vdW": 8.6}}, "such a pair's depth under the lowest site, with its vacancy paid for and with no clusters, eV": {"on Hf sites": {"r²SCAN": 0.1, "PBEsol": 0.11, "RPBE": 0.1, "optB86b-vdW": 0.11}}, "lowest of these routes": {"r²SCAN": "by Hf vacancies", "PBEsol": "by Hf vacancies", "RPBE": "by Hf vacancies", "optB86b-vdW": "by Hf vacancies"}}}, "run_times": ["r²SCAN relaxation of the perfect supercell, in our DFT code (128 atoms): 129 s on 16 vCPUs (AMD EPYC).", "r²SCAN single points at the full cutoff, on the fine mesh with a search for lower electronic states, and on the coarse mesh, in our DFT code, 5 runs (128 to 129 atoms): 49 to 57 s each on one H100.", "single points in PBEsol, RPBE, optB86b-vdW, in our DFT code, 4 runs (128 to 129 atoms): 206 to 2,402 s each on 8 vCPUs (AMD EPYC, Intel Xeon).", "relaxations of a reference crystal or molecule in each functional, in our DFT code, 8 runs (2 atoms): 7 to 22 s each on 8 vCPUs (AMD EPYC).", "a search for single sites' forms with the learned potential PET-OMat-S 1.0, which only proposes structures, 2 runs (128 atoms): 51 to 65 s each on 4 vCPUs (Intel Xeon).", "r²SCAN relaxations of one site, in our DFT code, 2 runs (128 atoms): 629 to 656 s each on 8 vCPUs (Intel Xeon).", "r²SCAN single points at the full cutoff, on the fine mesh with a search for lower electronic states, and on the coarse mesh, in our DFT code (128 atoms): 686 s on 32 vCPUs (AMD EPYC).", "a search for forms and paths with the learned potential PET-OMat-S 1.0, which only proposes structures (129 atoms): 840 s on 8 vCPUs (AMD EPYC).", "a stretch of the search for the lowest path, which is many r²SCAN relaxations and elastic bands, in our DFT code, 2 runs (129 atoms): 322 to 2,924 s each on 16 vCPUs (AMD EPYC, Intel Xeon)."]}